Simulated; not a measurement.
{"material": "amorphous Sc₀.₆Ti₀.₄O₁.₂₄N₀.₃₁ on GaN", "family": "amorphous insulators on GaN and silicon carbide", "design": {"channel": "GaN", "host": "Sc", "guest": "Ti", "share": 0.4, "nitrogen": 0.2}, "what": "one periodic stack of amorphous Sc₀.₆Ti₀.₄O₁.₂₄N₀.₃₁ and GaN(0001), with two interfaces", "formula": "Ga120Sc27Ti18H18N135O63", "method": "Quenched from the melt with the learned potential PET-MAD, and partly relaxed in r²SCAN with the channel's inner planes held. The barriers use this stack's line-up, HSE06 edges for the channel, and dielectric-dependent PBE0 edges for the vibrating glass. The channel is two mirrored halves, whose backs are capped with hydrogen and face each other across a gap.", "check_against_measurements": {"summary": "Barriers for holes were compared with 18 photoemission values from three groups, mostly of simple oxides on GaN. A change of insulator within one group's values was 0.63 eV off, against 1.03 eV for predicting no change, but among the metal oxides alone it was hardly better than predicting no change. Barriers for electrons failed the same check (1.6 eV off, no better than no change), and oxynitrides, the interface's own dipole and the other properties are unchecked.", "properties": {"barrier for holes": {"bar": "missed, with an error in a change of 0.63 eV, where 0.5 was allowed and predicting no change gives 1.03", "least_change_taken_as_resolved": "0.65 eV"}}, "failed": {"barrier for electrons": "an error in a change of 1.63 eV, against a bar of 0.50 and 1.60 for predicting no change"}}, "known_limit": "Against 12 measured cases on GaN and SiC, ten of this method's conduction edges were within about 0.8 eV, as often high as low. MgO's was about 3 eV too low, and that of an oxide of Al and Ti 1.5 eV too high. So a change in the barrier for electrons between insulators was no better than predicting none.", "caveats": ["By our own rule, a cell is partly crystallised if its cations' strongest Bragg peak is over half a perfect crystal's. Glassy ones have 0.15 to 0.4 of it, and some lie between.", "The hybrid's gaps of these glasses can miss those of real films by about 2 eV either way. Silica's is 9.9 eV against a measured 8.9 (Afanas'ev and Stesmans, 2000), and MgO's barriers on GaN are 2.3 eV for holes and 0.1 for electrons, against a measured 1.2 and 2.8 (Supardan and colleagues, 2019)."], "quench_ps": 13.8, "partly_crystallised": false, "strongest_bragg_peak_of_the_cations": 0.236, "barriers_ev": {"electrons": 0.863, "holes": 0.002}, "r2scan_gap_at_one_k_point_ev": 2.121, "largest_force_left_ev_angstrom": 0.08, "structure_from_learned_potential": {"lattice_angstrom": [[9.567, 5.524, 0.0], [-9.567, 5.524, 0.0], [0.0, 0.0, 46.391]], "sites_fractional": [["Ga", 0.9965, 0.4993, 0.6031], ["Ga", 0.1635, 0.8336, 0.6043], ["Ga", 0.9959, 0.0046, 0.6049], ["Ga", 0.1632, 0.3351, 0.6045], ["Ga", 0.3289, 0.668, 0.6039], ["Ga", 0.3312, 0.1714, 0.6097], ["Ga", 0.4968, 0.5002, 0.597], ["Ga", 0.6673, 0.8376, 0.6065], ["Ga", 0.495, 0.0008, 0.6041], ["Ga", 0.6651, 0.3325, 0.6032], ["Ga", 0.8282, 0.6639, 0.6058], ["Ga", 0.8278, 0.1657, 0.6047], ["N", 0.1629, 0.667, 0.5898], ["N", 0.3289, 0.0041, 0.5916], ["N", 0.1667, 0.168, 0.5913], ["N", 0.3317, 0.5033, 0.5901], ["N", 0.4989, 0.834, 0.5921], ["N", 0.4969, 0.3326, 0.5913], ["N", 0.6644, 0.6691, 0.591], ["N", 0.8291, 0.0003, 0.5903], ["N", 0.6619, 0.1656, 0.5899], ["N", 0.8299, 0.5007, 0.5902], ["N", 0.9939, 0.8335, 0.5926], ["N", 0.9947, 0.3321, 0.5908], ["Ga", 0.166, 0.667, 0.5483], ["Ga", 0.3327, 0.0012, 0.5495], ["Ga", 0.1674, 0.1665, 0.5496], ["Ga", 0.3312, 0.5002, 0.5477], ["Ga", 0.5006, 0.8338, 0.5493], ["Ga", 0.4989, 0.3304, 0.5484], ["Ga", 0.6685, 0.6691, 0.5483], ["Ga", 0.8331, 0.0003, 0.5488], ["Ga", 0.6665, 0.1661, 0.5484], ["Ga", 0.8331, 0.5003, 0.5485], ["Ga", 0.9993, 0.8337, 0.5495], ["Ga", 0.9989, 0.3326, 0.5488], ["N", 0.0, 0.5, 0.535], ["N", 0.1667, 0.8333, 0.535], ["N", 0.0, 0.0, 0.535], ["N", 0.1667, 0.3333, 0.535], ["N", 0.3333, 0.6667, 0.535], ["N", 0.3333, 0.1667, 0.535], ["N", 0.5, 0.5, 0.535], ["N", 0.6667, 0.8333, 0.535], ["N", 0.5, 0.0, 0.535], ["N", 0.6667, 0.3333, 0.535], ["N", 0.8333, 0.6667, 0.535], ["N", 0.8333, 0.1667, 0.535], ["Ga", 0.0, 0.5, 0.4928], ["Ga", 0.1667, 0.8333, 0.4928], ["Ga", 0.0, 0.0, 0.4928], ["Ga", 0.1667, 0.3333, 0.4928], ["Ga", 0.3333, 0.6667, 0.4928], ["Ga", 0.3333, 0.1667, 0.4928], ["Ga", 0.5, 0.5, 0.4928], ["Ga", 0.6667, 0.8333, 0.4928], ["Ga", 0.5, 0.0, 0.4928], ["Ga", 0.6667, 0.3333, 0.4928], ["Ga", 0.8333, 0.6667, 0.4928], ["Ga", 0.8333, 0.1667, 0.4928], ["N", 0.1667, 0.6667, 0.479], ["N", 0.3333, 1.0, 0.479], ["N", 0.1667, 0.1667, 0.479], ["N", 0.3333, 0.5, 0.479], ["N", 0.5, 0.8333, 0.479], ["N", 0.5, 0.3333, 0.479], ["N", 0.6667, 0.6667, 0.479], ["N", 0.8333, 1.0, 0.479], ["N", 0.6667, 0.1667, 0.479], ["N", 0.8333, 0.5, 0.479], ["N", 0.0, 0.8333, 0.479], ["N", 1.0, 0.3333, 0.479], ["Ga", 0.1667, 0.6667, 0.4369], ["Ga", 0.3333, 1.0, 0.4369], ["Ga", 0.1667, 0.1667, 0.4369], ["Ga", 0.3333, 0.5, 0.4369], ["Ga", 0.5, 0.8333, 0.4369], ["Ga", 0.5, 0.3333, 0.4369], ["Ga", 0.6667, 0.6667, 0.4369], ["Ga", 0.8333, 1.0, 0.4369], ["Ga", 0.6667, 0.1667, 0.4369], ["Ga", 0.8333, 0.5, 0.4369], ["Ga", 0.0, 0.8333, 0.4369], ["Ga", 1.0, 0.3333, 0.4369], ["N", 0.0, 0.5, 0.4231], ["N", 0.1667, 0.8333, 0.4231], ["N", 0.0, 0.0, 0.4231], ["N", 0.1667, 0.3333, 0.4231], ["N", 0.3333, 0.6667, 0.4231], ["N", 0.3333, 0.1667, 0.4231], ["N", 0.5, 0.5, 0.4231], ["N", 0.6667, 0.8333, 0.4231], ["N", 0.5, 0.0, 0.4231], ["N", 0.6667, 0.3333, 0.4231], ["N", 0.8333, 0.6667, 0.4231], ["N", 0.8333, 0.1667, 0.4231], ["Ga", 0.0, 0.5, 0.3809], ["Ga", 0.1667, 0.8333, 0.3809], ["Ga", 0.0, 0.0, 0.3809], ["Ga", 0.1667, 0.3333, 0.3809], ["Ga", 0.3333, 0.6667, 0.3809], ["Ga", 0.3333, 0.1667, 0.3809], ["Ga", 0.5, 0.5, 0.3809], ["Ga", 0.6667, 0.8333, 0.3809], ["Ga", 0.5, 0.0, 0.3809], ["Ga", 0.6667, 0.3333, 0.3809], ["Ga", 0.8333, 0.6667, 0.3809], ["Ga", 0.8333, 0.1667, 0.3809], ["N", 0.1667, 0.6667, 0.3671], ["N", 0.3333, 1.0, 0.3671], ["N", 0.1667, 0.1667, 0.3671], ["N", 0.3333, 0.5, 0.3671], ["N", 0.5, 0.8333, 0.3671], ["N", 0.5, 0.3333, 0.3671], ["N", 0.6667, 0.6667, 0.3671], ["N", 0.8333, 1.0, 0.3671], ["N", 0.6667, 0.1667, 0.3671], ["N", 0.8333, 0.5, 0.3671], ["N", 0.0, 0.8333, 0.3671], ["N", 1.0, 0.3333, 0.3671], ["H", 0.3333, 1.0, 0.3451], ["H", 0.1667, 0.1667, 0.3451], ["H", 0.3333, 0.5, 0.3451], ["H", 0.5, 0.8333, 0.3451], ["H", 0.6667, 0.6667, 0.3451], ["H", 0.6667, 0.1667, 0.3451], ["H", 0.8333, 0.5, 0.3451], ["H", 0.0, 0.8333, 0.3451], ["H", 1.0, 0.3333, 0.3451], ["Ga", 0.0049, 0.5029, 0.0038], ["Ga", 0.1663, 0.8348, 0.9997], ["Ga", 0.0003, 0.0015, 0.9961], ["Ga", 0.1684, 0.3342, 0.0008], ["Ga", 0.333, 0.6659, 0.0011], ["Ga", 0.3359, 0.1685, 0.0001], ["Ga", 0.5032, 0.5012, 0.0], ["Ga", 0.6714, 0.8348, 0.0007], ["Ga", 0.5024, 0.0017, 0.0028], ["Ga", 0.6658, 0.3322, 0.0007], ["Ga", 0.8368, 0.661, 0.9958], ["Ga", 0.8348, 0.1682, 0.0003], ["N", 0.1714, 0.6726, 0.015], ["N", 0.3329, 0.0, 0.0138], ["N", 0.1666, 0.1647, 0.0125], ["N", 0.3359, 0.5007, 0.0143], ["N", 0.5028, 0.8334, 0.0139], ["N", 0.4993, 0.3341, 0.0143], ["N", 0.6736, 0.6676, 0.0125], ["N", 0.8372, 0.0018, 0.0132], ["N", 0.6693, 0.1677, 0.0147], ["N", 0.8338, 0.499, 0.0139], ["N", 0.9968, 0.8332, 0.0118], ["N", 0.0016, 0.3335, 0.0147], ["Ga", 0.168, 0.6684, 0.0568], ["Ga", 0.3326, 0.9998, 0.0561], ["Ga", 0.1661, 0.1656, 0.0553], ["Ga", 0.3339, 0.4999, 0.0562], ["Ga", 0.5006, 0.833, 0.0563], ["Ga", 0.4996, 0.3334, 0.0561], ["Ga", 0.6684, 0.6666, 0.0553], ["Ga", 0.8348, 0.0004, 0.0556], ["Ga", 0.6678, 0.1674, 0.0565], ["Ga", 0.8328, 0.5006, 0.056], ["Ga", 0.9986, 0.8332, 0.0547], ["Ga", 0.0002, 0.3328, 0.0566], ["N", 0.0, 0.5, 0.0698], ["N", 0.1667, 0.8333, 0.0698], ["N", 0.0, 0.0, 0.0698], ["N", 0.1667, 0.3333, 0.0698], ["N", 0.3333, 0.6667, 0.0698], ["N", 0.3333, 0.1667, 0.0698], ["N", 0.5, 0.5, 0.0698], ["N", 0.6667, 0.8333, 0.0698], ["N", 0.5, 0.0, 0.0698], ["N", 0.6667, 0.3333, 0.0698], ["N", 0.8333, 0.6667, 0.0698], ["N", 0.8333, 0.1667, 0.0698], ["Ga", 0.0, 0.5, 0.112], ["Ga", 0.1667, 0.8333, 0.112], ["Ga", 0.0, 0.0, 0.112], ["Ga", 0.1667, 0.3333, 0.112], ["Ga", 0.3333, 0.6667, 0.112], ["Ga", 0.3333, 0.1667, 0.112], ["Ga", 0.5, 0.5, 0.112], ["Ga", 0.6667, 0.8333, 0.112], ["Ga", 0.5, 0.0, 0.112], ["Ga", 0.6667, 0.3333, 0.112], ["Ga", 0.8333, 0.6667, 0.112], ["Ga", 0.8333, 0.1667, 0.112], ["N", 0.1667, 0.6667, 0.1258], ["N", 0.3333, 1.0, 0.1258], ["N", 0.1667, 0.1667, 0.1258], ["N", 0.3333, 0.5, 0.1258], ["N", 0.5, 0.8333, 0.1258], ["N", 0.5, 0.3333, 0.1258], ["N", 0.6667, 0.6667, 0.1258], ["N", 0.8333, 1.0, 0.1258], ["N", 0.6667, 0.1667, 0.1258], ["N", 0.8333, 0.5, 0.1258], ["N", 0.0, 0.8333, 0.1258], ["N", 1.0, 0.3333, 0.1258], ["Ga", 0.1667, 0.6667, 0.168], ["Ga", 0.3333, 1.0, 0.168], ["Ga", 0.1667, 0.1667, 0.168], ["Ga", 0.3333, 0.5, 0.168], ["Ga", 0.5, 0.8333, 0.168], ["Ga", 0.5, 0.3333, 0.168], ["Ga", 0.6667, 0.6667, 0.168], ["Ga", 0.8333, 1.0, 0.168], ["Ga", 0.6667, 0.1667, 0.168], ["Ga", 0.8333, 0.5, 0.168], ["Ga", 0.0, 0.8333, 0.168], ["Ga", 1.0, 0.3333, 0.168], ["N", 0.0, 0.5, 0.1818], ["N", 0.1667, 0.8333, 0.1818], ["N", 0.0, 0.0, 0.1818], ["N", 0.1667, 0.3333, 0.1818], ["N", 0.3333, 0.6667, 0.1818], ["N", 0.3333, 0.1667, 0.1818], ["N", 0.5, 0.5, 0.1818], ["N", 0.6667, 0.8333, 0.1818], ["N", 0.5, 0.0, 0.1818], ["N", 0.6667, 0.3333, 0.1818], ["N", 0.8333, 0.6667, 0.1818], ["N", 0.8333, 0.1667, 0.1818], ["Ga", 0.0, 0.5, 0.2239], ["Ga", 0.1667, 0.8333, 0.2239], ["Ga", 0.0, 0.0, 0.2239], ["Ga", 0.1667, 0.3333, 0.2239], ["Ga", 0.3333, 0.6667, 0.2239], ["Ga", 0.3333, 0.1667, 0.2239], ["Ga", 0.5, 0.5, 0.2239], ["Ga", 0.6667, 0.8333, 0.2239], ["Ga", 0.5, 0.0, 0.2239], ["Ga", 0.6667, 0.3333, 0.2239], ["Ga", 0.8333, 0.6667, 0.2239], ["Ga", 0.8333, 0.1667, 0.2239], ["N", 0.1667, 0.6667, 0.2377], ["N", 0.3333, 1.0, 0.2377], ["N", 0.1667, 0.1667, 0.2377], ["N", 0.3333, 0.5, 0.2377], ["N", 0.5, 0.8333, 0.2377], ["N", 0.5, 0.3333, 0.2377], ["N", 0.6667, 0.6667, 0.2377], ["N", 0.8333, 1.0, 0.2377], ["N", 0.6667, 0.1667, 0.2377], ["N", 0.8333, 0.5, 0.2377], ["N", 0.0, 0.8333, 0.2377], ["N", 1.0, 0.3333, 0.2377], ["H", 0.3333, 1.0, 0.2597], ["H", 0.1667, 0.1667, 0.2597], ["H", 0.3333, 0.5, 0.2597], ["H", 0.5, 0.8333, 0.2597], ["H", 0.6667, 0.6667, 0.2597], ["H", 0.6667, 0.1667, 0.2597], ["H", 0.8333, 0.5, 0.2597], ["H", 0.0, 0.8333, 0.2597], ["H", 1.0, 0.3333, 0.2597], ["Sc", 0.3413, 0.5057, 0.9401], ["Sc", 0.8784, 0.6761, 0.7716], ["O", 0.2983, 0.355, 0.6973], ["O", 0.3162, 0.363, 0.7978], ["O", 0.6766, 0.8462, 0.9597], ["O", 0.1624, 0.0339, 0.6968], ["N", 0.6848, 0.5838, 0.753], ["O", 0.6456, 0.5069, 0.9083], ["O", 0.5055, 0.0048, 0.962], ["N", 0.4308, 0.0583, 0.8473], ["Sc", 0.847, 0.3226, 0.8813], ["Sc", 0.504, 0.8367, 0.9416], ["O", 0.0042, 0.0178, 0.9551], ["O", 0.8537, 0.1777, 0.9606], ["O", 0.036, 0.4708, 0.8609], ["O", 0.1967, 0.5335, 0.7987], ["O", 0.6325, 0.2378, 0.908], ["O", 0.3464, 0.6695, 0.961], ["O", 0.986, 0.0414, 0.6437], ["Ti", 0.3608, 0.8726, 0.8363], ["O", 0.4968, 0.6965, 0.6931], ["Sc", 0.4691, 0.4755, 0.7652], ["O", 0.5359, 0.3786, 0.8384], ["O", 0.8281, 0.7798, 0.8009], ["O", 0.7776, 0.3323, 0.6911], ["O", 0.0102, 0.8085, 0.7391], ["Ti", 0.1628, 0.6639, 0.6635], ["O", 0.6816, 0.0396, 0.6909], ["O", 0.7776, 0.4255, 0.8543], ["Ti", 0.6911, 0.7952, 0.8146], ["Sc", 0.0071, 0.3518, 0.9402], ["O", 0.6946, 0.8367, 0.6456], ["O", 0.5212, 0.6409, 0.7965], ["N", 0.9451, 0.2137, 0.9045], ["O", 0.2154, 0.2256, 0.9057], ["O", 0.88, 0.7017, 0.8614], ["Sc", 0.5726, 0.0002, 0.7778], ["N", 0.3594, 0.0124, 0.911], ["Ti", 0.3311, 0.5413, 0.7043], ["Ti", 0.7277, 0.4272, 0.9314], ["N", 0.3363, 0.5289, 0.7439], ["O", 0.49, 0.1316, 0.6911], ["O", 0.176, 0.5566, 0.6968], ["O", 0.4888, 0.0172, 0.644], ["Ti", 0.325, 0.666, 0.7724], ["O", 0.0282, 0.0789, 0.7489], ["O", 0.2956, 0.6628, 0.6429], ["Sc", 0.4377, 0.4874, 0.8301], ["N", 0.8395, 0.872, 0.6954], ["O", 0.6025, 0.6583, 0.8508], ["N", 0.3327, 0.1866, 0.6504], ["Sc", 0.8407, 0.2232, 0.7145], ["N", 0.7256, 0.9748, 0.8004], ["O", 0.1367, 0.8204, 0.9597], ["Ti", 0.6936, 0.4609, 0.7305], ["O", 0.3412, 0.1519, 0.9593], ["Ti", 0.845, 0.0184, 0.6709], ["Sc", 0.6807, 0.5293, 0.866], ["Sc", 0.1321, 0.2667, 0.7292], ["O", 0.1725, 0.3549, 0.9613], ["O", 0.0903, 0.939, 0.8925], ["Sc", 0.0039, 0.4629, 0.7768], ["O", 0.2713, 0.453, 0.8553], ["O", 0.499, 0.675, 0.9148], ["O", 0.4002, 0.8307, 0.7997], ["Sc", 0.5412, 0.0485, 0.8842], ["Ti", 0.9069, 0.8693, 0.8751], ["N", 0.9398, 0.2578, 0.8035], ["Ti", 0.8283, 0.4959, 0.666], ["Ti", 0.6411, 0.1563, 0.6643], ["O", 0.8988, 0.4527, 0.9179], ["O", 0.7869, 0.1393, 0.6436], ["O", 0.0373, 0.5277, 0.9642], ["O", 0.9886, 0.5204, 0.6428], ["N", 0.7159, 0.1569, 0.8525], ["Sc", 0.8371, 0.0285, 0.932], ["Sc", 0.2271, 0.6028, 0.8771], ["O", 0.6777, 0.3247, 0.6431], ["Ti", 0.8371, 0.1128, 0.833], ["Sc", 0.0846, 0.6865, 0.7227], ["Sc", 0.1418, 0.3473, 0.8197], ["O", 0.8868, 0.5127, 0.7446], ["O", 0.1702, 0.6532, 0.7567], ["Sc", 0.6791, 0.6727, 0.9362], ["O", 0.7854, 0.6218, 0.6447], ["N", 0.4244, 0.8155, 0.8678], ["Sc", 0.6909, 0.7035, 0.6753], ["O", 0.9993, 0.317, 0.7453], ["O", 0.0342, 0.1892, 0.8502], ["Ti", 0.2211, 0.8811, 0.8882], ["N", 0.8371, 0.6237, 0.9531], ["O", 0.5106, 0.5211, 0.9603], ["N", 0.983, 0.1639, 0.6955], ["O", 0.7954, 0.9205, 0.8505], ["Sc", 0.4856, 0.874, 0.7055], ["O", 0.9443, 0.5797, 0.8006], ["O", 0.2759, 0.82, 0.6944], ["Ti", 0.5887, 0.2273, 0.833], ["Sc", 0.9706, 0.5953, 0.8424], ["Ti", 0.003, 0.9524, 0.7181], ["Sc", 0.6071, 0.8034, 0.8814], ["Sc", 0.1581, 0.2042, 0.6647], ["O", 0.1433, 0.709, 0.9064], ["Sc", 0.8844, 0.1161, 0.7711], ["O", 0.6568, 0.4949, 0.6907], ["O", 0.637, 0.966, 0.9099], ["O", 0.1699, 0.8249, 0.6442], ["Ti", 0.1181, 0.2871, 0.886], ["Ti", 0.0238, 0.6564, 0.9418], ["O", 0.5866, 0.1772, 0.797], ["Sc", 0.3003, 0.9978, 0.6696], ["O", 0.1743, 0.7712, 0.8495], ["O", 0.4627, 0.8424, 0.7465], ["N", 0.7967, 0.8355, 0.9052], ["O", 0.7284, 0.1096, 0.7485], ["Sc", 0.178, 0.0657, 0.9309], ["O", 0.5021, 0.3349, 0.7348], ["O", 0.9715, 0.6297, 0.6871], ["N", 0.6322, 0.3097, 0.9608], ["Sc", 0.4605, 0.2989, 0.6896], ["O", 0.1761, 0.3568, 0.6425], ["O", 0.1873, 0.466, 0.9092], ["Ti", 0.4948, 0.1436, 0.9416]]}, "structure_after_r2scan": {"lattice_angstrom": [[9.567, 5.524, 0.0], [-9.567, 5.524, 0.0], [0.0, 0.0, 46.391]], "sites_fractional": [["Ga", 0.9967, 0.4993, 0.6033], ["Ga", 0.1642, 0.833, 0.6047], ["Ga", 0.9961, 0.0041, 0.6053], ["Ga", 0.1631, 0.3349, 0.6048], ["Ga", 0.3306, 0.6679, 0.6038], ["Ga", 0.3312, 0.1712, 0.6096], ["Ga", 0.4976, 0.5001, 0.5975], ["Ga", 0.6678, 0.8367, 0.6071], ["Ga", 0.4959, 0.001, 0.6044], ["Ga", 0.6664, 0.333, 0.6035], ["Ga", 0.8288, 0.6632, 0.6066], ["Ga", 0.8279, 0.1646, 0.6048], ["N", 0.1638, 0.6667, 0.5899], ["N", 0.3293, 0.0032, 0.5917], ["N", 0.1663, 0.1679, 0.5914], ["N", 0.332, 0.5025, 0.5901], ["N", 0.5002, 0.8345, 0.5921], ["N", 0.4981, 0.3327, 0.5913], ["N", 0.6657, 0.6688, 0.5914], ["N", 0.8293, 0.9995, 0.5905], ["N", 0.6626, 0.1657, 0.5899], ["N", 0.8309, 0.5012, 0.5903], ["N", 0.9947, 0.833, 0.5929], ["N", 0.9945, 0.3319, 0.5909], ["Ga", 0.1661, 0.667, 0.5485], ["Ga", 0.3327, 0.0011, 0.5497], ["Ga", 0.1672, 0.1664, 0.5497], ["Ga", 0.3313, 0.5001, 0.5479], ["Ga", 0.501, 0.8342, 0.5495], ["Ga", 0.499, 0.3305, 0.5486], ["Ga", 0.6688, 0.6693, 0.5486], ["Ga", 0.8331, 0.0002, 0.5491], ["Ga", 0.6665, 0.1661, 0.5486], ["Ga", 0.8333, 0.5006, 0.5487], ["Ga", 0.9994, 0.8336, 0.5499], ["Ga", 0.9988, 0.3326, 0.549], ["N", 0.0, 0.5, 0.535], ["N", 0.1667, 0.8333, 0.535], ["N", 0.0, 0.0, 0.535], ["N", 0.1667, 0.3333, 0.535], ["N", 0.3333, 0.6667, 0.535], ["N", 0.3333, 0.1667, 0.535], ["N", 0.5, 0.5, 0.535], ["N", 0.6667, 0.8333, 0.535], ["N", 0.5, 0.0, 0.535], ["N", 0.6667, 0.3333, 0.535], ["N", 0.8333, 0.6667, 0.535], ["N", 0.8333, 0.1667, 0.535], ["Ga", 0.0, 0.5, 0.4928], ["Ga", 0.1667, 0.8333, 0.4928], ["Ga", 0.0, 0.0, 0.4928], ["Ga", 0.1667, 0.3333, 0.4928], ["Ga", 0.3333, 0.6667, 0.4928], ["Ga", 0.3333, 0.1667, 0.4928], ["Ga", 0.5, 0.5, 0.4928], ["Ga", 0.6667, 0.8333, 0.4928], ["Ga", 0.5, 0.0, 0.4928], ["Ga", 0.6667, 0.3333, 0.4928], ["Ga", 0.8333, 0.6667, 0.4928], ["Ga", 0.8333, 0.1667, 0.4928], ["N", 0.1667, 0.6667, 0.479], ["N", 0.3333, 1.0, 0.479], ["N", 0.1667, 0.1667, 0.479], ["N", 0.3333, 0.5, 0.479], ["N", 0.5, 0.8333, 0.479], ["N", 0.5, 0.3333, 0.479], ["N", 0.6667, 0.6667, 0.479], ["N", 0.8333, 1.0, 0.479], ["N", 0.6667, 0.1667, 0.479], ["N", 0.8333, 0.5, 0.479], ["N", 0.0, 0.8333, 0.479], ["N", 1.0, 0.3333, 0.479], ["Ga", 0.1667, 0.6667, 0.4369], ["Ga", 0.3333, 1.0, 0.4369], ["Ga", 0.1667, 0.1667, 0.4369], ["Ga", 0.3333, 0.5, 0.4369], ["Ga", 0.5, 0.8333, 0.4369], ["Ga", 0.5, 0.3333, 0.4369], ["Ga", 0.6667, 0.6667, 0.4369], ["Ga", 0.8333, 1.0, 0.4369], ["Ga", 0.6667, 0.1667, 0.4369], ["Ga", 0.8333, 0.5, 0.4369], ["Ga", 0.0, 0.8333, 0.4369], ["Ga", 1.0, 0.3333, 0.4369], ["N", 0.0, 0.5, 0.4231], ["N", 0.1667, 0.8333, 0.4231], ["N", 0.0, 0.0, 0.4231], ["N", 0.1667, 0.3333, 0.4231], ["N", 0.3333, 0.6667, 0.4231], ["N", 0.3333, 0.1667, 0.4231], ["N", 0.5, 0.5, 0.4231], ["N", 0.6667, 0.8333, 0.4231], ["N", 0.5, 0.0, 0.4231], ["N", 0.6667, 0.3333, 0.4231], ["N", 0.8333, 0.6667, 0.4231], ["N", 0.8333, 0.1667, 0.4231], ["Ga", 0.0, 0.5, 0.3809], ["Ga", 0.1667, 0.8333, 0.3809], ["Ga", 0.0, 0.0, 0.3809], ["Ga", 0.1667, 0.3333, 0.3809], ["Ga", 0.3333, 0.6667, 0.3809], ["Ga", 0.3333, 0.1667, 0.3809], ["Ga", 0.5, 0.5, 0.3809], ["Ga", 0.6667, 0.8333, 0.3809], ["Ga", 0.5, 0.0, 0.3809], ["Ga", 0.6667, 0.3333, 0.3809], ["Ga", 0.8333, 0.6667, 0.3809], ["Ga", 0.8333, 0.1667, 0.3809], ["N", 0.1667, 0.6667, 0.3671], ["N", 0.3333, 1.0, 0.3671], ["N", 0.1667, 0.1667, 0.3671], ["N", 0.3333, 0.5, 0.3671], ["N", 0.5, 0.8333, 0.3671], ["N", 0.5, 0.3333, 0.3671], ["N", 0.6667, 0.6667, 0.3671], ["N", 0.8333, 1.0, 0.3671], ["N", 0.6667, 0.1667, 0.3671], ["N", 0.8333, 0.5, 0.3671], ["N", 0.0, 0.8333, 0.3671], ["N", 1.0, 0.3333, 0.3671], ["H", 0.3333, 1.0, 0.3451], ["H", 0.1667, 0.1667, 0.3451], ["H", 0.3333, 0.5, 0.3451], ["H", 0.5, 0.8333, 0.3451], ["H", 0.6667, 0.6667, 0.3451], ["H", 0.6667, 0.1667, 0.3451], ["H", 0.8333, 0.5, 0.3451], ["H", 0.0, 0.8333, 0.3451], ["H", 1.0, 0.3333, 0.3451], ["Ga", 0.0059, 0.5016, 0.0034], ["Ga", 0.1667, 0.833, 0.9994], ["Ga", 0.0012, 0.9998, 0.9965], ["Ga", 0.1696, 0.3332, 0.0009], ["Ga", 0.3342, 0.6646, 0.001], ["Ga", 0.3367, 0.1667, 0.9997], ["Ga", 0.5036, 0.4998, 0.0003], ["Ga", 0.6726, 0.8331, 0.0006], ["Ga", 0.5038, 0.9999, 0.0026], ["Ga", 0.666, 0.3299, 0.0008], ["Ga", 0.8378, 0.6584, 0.9957], ["Ga", 0.8361, 0.1667, 0.0002], ["N", 0.1722, 0.6715, 0.0149], ["N", 0.334, 0.9984, 0.0137], ["N", 0.1679, 0.1636, 0.0127], ["N", 0.3368, 0.4999, 0.0146], ["N", 0.5041, 0.8319, 0.014], ["N", 0.4995, 0.3322, 0.0144], ["N", 0.6747, 0.6661, 0.0127], ["N", 0.8382, 0.0005, 0.0134], ["N", 0.6705, 0.1657, 0.0148], ["N", 0.8348, 0.4969, 0.0139], ["N", 0.9978, 0.8313, 0.0119], ["N", 0.0027, 0.3327, 0.0147], ["Ga", 0.1681, 0.6684, 0.0565], ["Ga", 0.3327, 0.9996, 0.0559], ["Ga", 0.1663, 0.1655, 0.0552], ["Ga", 0.3339, 0.4999, 0.0562], ["Ga", 0.5007, 0.8329, 0.0561], ["Ga", 0.4994, 0.3331, 0.0561], ["Ga", 0.6686, 0.6665, 0.0552], ["Ga", 0.8348, 0.0003, 0.0555], ["Ga", 0.6679, 0.1672, 0.0564], ["Ga", 0.8329, 0.5004, 0.0559], ["Ga", 0.9986, 0.8329, 0.0546], ["Ga", 0.0002, 0.3328, 0.0564], ["N", 0.0, 0.5, 0.0698], ["N", 0.1667, 0.8333, 0.0698], ["N", 0.0, 0.0, 0.0698], ["N", 0.1667, 0.3333, 0.0698], ["N", 0.3333, 0.6667, 0.0698], ["N", 0.3333, 0.1667, 0.0698], ["N", 0.5, 0.5, 0.0698], ["N", 0.6667, 0.8333, 0.0698], ["N", 0.5, 0.0, 0.0698], ["N", 0.6667, 0.3333, 0.0698], ["N", 0.8333, 0.6667, 0.0698], ["N", 0.8333, 0.1667, 0.0698], ["Ga", 0.0, 0.5, 0.112], ["Ga", 0.1667, 0.8333, 0.112], ["Ga", 0.0, 0.0, 0.112], ["Ga", 0.1667, 0.3333, 0.112], ["Ga", 0.3333, 0.6667, 0.112], ["Ga", 0.3333, 0.1667, 0.112], ["Ga", 0.5, 0.5, 0.112], ["Ga", 0.6667, 0.8333, 0.112], ["Ga", 0.5, 0.0, 0.112], ["Ga", 0.6667, 0.3333, 0.112], ["Ga", 0.8333, 0.6667, 0.112], ["Ga", 0.8333, 0.1667, 0.112], ["N", 0.1667, 0.6667, 0.1258], ["N", 0.3333, 1.0, 0.1258], ["N", 0.1667, 0.1667, 0.1258], ["N", 0.3333, 0.5, 0.1258], ["N", 0.5, 0.8333, 0.1258], ["N", 0.5, 0.3333, 0.1258], ["N", 0.6667, 0.6667, 0.1258], ["N", 0.8333, 1.0, 0.1258], ["N", 0.6667, 0.1667, 0.1258], ["N", 0.8333, 0.5, 0.1258], ["N", 0.0, 0.8333, 0.1258], ["N", 1.0, 0.3333, 0.1258], ["Ga", 0.1667, 0.6667, 0.168], ["Ga", 0.3333, 1.0, 0.168], ["Ga", 0.1667, 0.1667, 0.168], ["Ga", 0.3333, 0.5, 0.168], ["Ga", 0.5, 0.8333, 0.168], ["Ga", 0.5, 0.3333, 0.168], ["Ga", 0.6667, 0.6667, 0.168], ["Ga", 0.8333, 1.0, 0.168], ["Ga", 0.6667, 0.1667, 0.168], ["Ga", 0.8333, 0.5, 0.168], ["Ga", 0.0, 0.8333, 0.168], ["Ga", 1.0, 0.3333, 0.168], ["N", 0.0, 0.5, 0.1818], ["N", 0.1667, 0.8333, 0.1818], ["N", 0.0, 0.0, 0.1818], ["N", 0.1667, 0.3333, 0.1818], ["N", 0.3333, 0.6667, 0.1818], ["N", 0.3333, 0.1667, 0.1818], ["N", 0.5, 0.5, 0.1818], ["N", 0.6667, 0.8333, 0.1818], ["N", 0.5, 0.0, 0.1818], ["N", 0.6667, 0.3333, 0.1818], ["N", 0.8333, 0.6667, 0.1818], ["N", 0.8333, 0.1667, 0.1818], ["Ga", 0.0, 0.5, 0.2239], ["Ga", 0.1667, 0.8333, 0.2239], ["Ga", 0.0, 0.0, 0.2239], ["Ga", 0.1667, 0.3333, 0.2239], ["Ga", 0.3333, 0.6667, 0.2239], ["Ga", 0.3333, 0.1667, 0.2239], ["Ga", 0.5, 0.5, 0.2239], ["Ga", 0.6667, 0.8333, 0.2239], ["Ga", 0.5, 0.0, 0.2239], ["Ga", 0.6667, 0.3333, 0.2239], ["Ga", 0.8333, 0.6667, 0.2239], ["Ga", 0.8333, 0.1667, 0.2239], ["N", 0.1667, 0.6667, 0.2377], ["N", 0.3333, 1.0, 0.2377], ["N", 0.1667, 0.1667, 0.2377], ["N", 0.3333, 0.5, 0.2377], ["N", 0.5, 0.8333, 0.2377], ["N", 0.5, 0.3333, 0.2377], ["N", 0.6667, 0.6667, 0.2377], ["N", 0.8333, 1.0, 0.2377], ["N", 0.6667, 0.1667, 0.2377], ["N", 0.8333, 0.5, 0.2377], ["N", 0.0, 0.8333, 0.2377], ["N", 1.0, 0.3333, 0.2377], ["H", 0.3333, 1.0, 0.2597], ["H", 0.1667, 0.1667, 0.2597], ["H", 0.3333, 0.5, 0.2597], ["H", 0.5, 0.8333, 0.2597], ["H", 0.6667, 0.6667, 0.2597], ["H", 0.6667, 0.1667, 0.2597], ["H", 0.8333, 0.5, 0.2597], ["H", 0.0, 0.8333, 0.2597], ["H", 1.0, 0.3333, 0.2597], ["Sc", 0.344, 0.5023, 0.94], ["Sc", 0.8772, 0.6605, 0.7714], ["O", 0.2925, 0.3483, 0.6975], ["O", 0.3114, 0.3542, 0.7985], ["O", 0.6783, 0.8408, 0.96], ["O", 0.1613, 0.0203, 0.6967], ["N", 0.681, 0.5823, 0.7532], ["O", 0.6446, 0.4975, 0.9091], ["O", 0.5095, 0.9999, 0.9623], ["N", 0.4203, 0.0392, 0.8497], ["Sc", 0.8476, 0.3144, 0.881], ["Sc", 0.5066, 0.8315, 0.9413], ["O", 0.0056, 0.0118, 0.956], ["O", 0.8581, 0.1749, 0.9609], ["O", 0.0345, 0.4575, 0.861], ["O", 0.1837, 0.5189, 0.7979], ["O", 0.6304, 0.2286, 0.9084], ["O", 0.3499, 0.6662, 0.9613], ["O", 0.9859, 0.0369, 0.644], ["Ti", 0.3602, 0.8568, 0.8366], ["O", 0.4999, 0.6868, 0.6944], ["Sc", 0.4634, 0.4698, 0.7657], ["O", 0.5317, 0.3596, 0.8396], ["O", 0.8328, 0.7664, 0.8014], ["O", 0.786, 0.3284, 0.6899], ["O", 0.0091, 0.7981, 0.7391], ["Ti", 0.1668, 0.6583, 0.6623], ["O", 0.6829, 0.0367, 0.6909], ["O", 0.779, 0.4163, 0.8551], ["Ti", 0.6934, 0.779, 0.815], ["Sc", 0.0114, 0.3488, 0.9399], ["O", 0.6914, 0.8306, 0.6462], ["O", 0.5267, 0.6252, 0.7982], ["N", 0.9454, 0.2062, 0.905], ["O", 0.2087, 0.2093, 0.906], ["O", 0.8791, 0.69, 0.8626], ["Sc", 0.5655, 0.9803, 0.7778], ["N", 0.3618, 0.9974, 0.9123], ["Ti", 0.3302, 0.5352, 0.7048], ["Ti", 0.7281, 0.4179, 0.9315], ["N", 0.3273, 0.5222, 0.7446], ["O", 0.4967, 0.1399, 0.6906], ["O", 0.1843, 0.565, 0.6967], ["O", 0.4914, 0.0188, 0.644], ["Ti", 0.304, 0.6523, 0.7716], ["O", 0.0292, 0.0689, 0.7492], ["O", 0.3035, 0.6601, 0.643], ["Sc", 0.4361, 0.4716, 0.8308], ["N", 0.8389, 0.8665, 0.6958], ["O", 0.6019, 0.6427, 0.8519], ["N", 0.3328, 0.1867, 0.6502], ["Sc", 0.8338, 0.2134, 0.7158], ["N", 0.7218, 0.9577, 0.8009], ["O", 0.1356, 0.8165, 0.9595], ["Ti", 0.6819, 0.4519, 0.7319], ["O", 0.3401, 0.1441, 0.9593], ["Ti", 0.844, 0.0136, 0.6714], ["Sc", 0.6787, 0.5149, 0.8666], ["Sc", 0.1276, 0.2561, 0.7294], ["O", 0.1756, 0.3537, 0.9619], ["O", 0.0943, 0.9287, 0.8927], ["Sc", 0.9847, 0.4413, 0.7767], ["O", 0.2683, 0.4404, 0.8555], ["O", 0.5022, 0.6683, 0.9154], ["O", 0.3933, 0.8113, 0.7996], ["Sc", 0.5446, 0.0383, 0.8849], ["Ti", 0.9091, 0.8595, 0.8754], ["N", 0.9314, 0.2409, 0.8036], ["Ti", 0.8334, 0.495, 0.6678], ["Ti", 0.647, 0.1596, 0.6639], ["O", 0.8996, 0.4453, 0.918], ["O", 0.7879, 0.1362, 0.6435], ["O", 0.0414, 0.5259, 0.9641], ["O", 0.9935, 0.5218, 0.6431], ["N", 0.7103, 0.1453, 0.8529], ["Sc", 0.839, 0.0239, 0.9321], ["Sc", 0.2263, 0.5914, 0.8766], ["O", 0.6825, 0.3262, 0.643], ["Ti", 0.8312, 0.0988, 0.8328], ["Sc", 0.1201, 0.7161, 0.7204], ["Sc", 0.1368, 0.337, 0.8197], ["O", 0.8454, 0.4663, 0.7489], ["O", 0.1461, 0.6362, 0.7561], ["Sc", 0.6799, 0.664, 0.9363], ["O", 0.7909, 0.622, 0.6455], ["N", 0.4274, 0.8025, 0.8678], ["Sc", 0.6916, 0.6972, 0.6755], ["O", 0.9919, 0.3009, 0.7459], ["O", 0.0277, 0.1777, 0.8505], ["Ti", 0.2264, 0.875, 0.8876], ["N", 0.8379, 0.6166, 0.9536], ["O", 0.5103, 0.5155, 0.9609], ["N", 0.9805, 0.1569, 0.6959], ["O", 0.7933, 0.9065, 0.851], ["Sc", 0.4936, 0.8673, 0.7054], ["O", 0.9413, 0.5677, 0.8014], ["O", 0.2912, 0.8275, 0.6938], ["Ti", 0.5774, 0.206, 0.8335], ["Sc", 0.9693, 0.5846, 0.8427], ["Ti", 0.0029, 0.943, 0.7183], ["Sc", 0.6091, 0.7923, 0.8811], ["Sc", 0.1558, 0.2013, 0.6646], ["O", 0.145, 0.7013, 0.9065], ["Sc", 0.879, 0.0972, 0.7711], ["O", 0.6578, 0.4879, 0.6908], ["O", 0.6413, 0.9569, 0.9099], ["O", 0.1747, 0.8223, 0.6444], ["Ti", 0.1172, 0.2757, 0.8859], ["Ti", 0.0255, 0.6518, 0.9411], ["O", 0.5716, 0.15, 0.7979], ["Sc", 0.308, 0.9997, 0.6688], ["O", 0.176, 0.7525, 0.8502], ["O", 0.4468, 0.8299, 0.7458], ["N", 0.8021, 0.828, 0.9059], ["O", 0.7205, 0.0874, 0.7487], ["Sc", 0.1744, 0.0502, 0.9315], ["O", 0.4884, 0.333, 0.7349], ["O", 0.9769, 0.6241, 0.6896], ["N", 0.6328, 0.302, 0.9613], ["Sc", 0.4599, 0.2995, 0.6893], ["O", 0.1731, 0.3545, 0.6427], ["O", 0.1881, 0.4561, 0.9093], ["Ti", 0.4939, 0.1357, 0.9416]]}, "definitions": "The barrier for holes is the channel's valence edge less the insulator's, and that for electrons is the insulator's conduction edge less the channel's. By our own rule, the glass's valence edge passes over one filled level for every 20 anions, which in oxides usually puts it 0.2 to 0.7 eV under the highest, and with nitrogen can put it further. Its conduction edge passes over up to as many empty levels that are spread over fewer than ten atoms.", "run_times": ["r²SCAN and HSE06 on the channel's crystal (4 atoms): 11 s on 16 vCPUs (Intel Xeon).", "melt, quench and vibrations of the glass with PET-MAD, 6 runs (107 atoms): 1,372 to 1,463 s each on 4 vCPUs (Intel Xeon).", "r²SCAN relaxation of the glass in the DFT code, 6 runs (107 atoms): 263 to 483 s each on 16 vCPUs (AMD EPYC, Intel Xeon).", "levels of the glass in the DFT code, once with HSE06 and twice with dielectric-dependent PBE0, 6 runs (107 atoms): 441 to 778 s each on 16 vCPUs (Intel Xeon).", "melt and quench of the insulator on the channel with PET-MAD, 10 runs (291 atoms): 574 to 1,604 s each on 16 vCPUs (AMD EPYC, Intel Xeon).", "r²SCAN relaxation of the stack in the DFT code, 10 runs (381 atoms): 339 to 1,363 s each on 16 vCPUs (Intel Xeon)."]}